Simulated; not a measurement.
{"material": "amorphous As₃₁Ge₂₈Se₂₅Te₁₆", "nominal_atomic_percent": {"As": 31.0, "Ge": 28.0, "Se": 25.0, "Te": 16.0}, "how_its_cells_were_made": "A learned potential (a NEP) cooled 6 melts of about 100 atoms (starting temperature 1200 K) at 0.7 K/ps, under 0.3 GPa, and another, PET-MAD, annealed them. VASP, in r²SCAN+rVV10 without spin, then relaxed each glass's atoms and volume at 0 K. The melts were cooled under a load, which was chosen to bring six trial glasses near their measured densities. So fast a quench leaves more disorder than a real glass has, and the composition may really crystallise or unmix.", "cell": "Number 3 of 6. One cell's values scatter about the glass's.", "atoms_in_the_cell": {"As": 30, "Ge": 27, "Se": 24, "Te": 16}, "structure": {"method": "A learned potential's quench, last relaxed in r²SCAN+rVV10 by our DFT code.", "cubic_cell_side_angstrom": 14.022, "positions_angstrom": {"As": [[4.3, 8.78, 12.39], [11.46, 3.04, 3.96], [1.09, 10.47, 12.45], [7.09, 13.57, 5.39], [3.52, 9.19, 10.06], [3.16, 10.45, 13.8], [4.11, 12.11, 12.21], [13.59, 9.35, 9.54], [3.27, 1.42, 5.45], [2.68, 13.94, 13.12], [12.5, 7.6, 0.54], [13.19, 13.09, 0.82], [0.85, 12.75, 2.58], [0.47, 12.82, 12.76], [12.32, 0.99, 8.57], [0.4, 9.08, 1.22], [1.25, 6.18, 3.78], [9.8, 2.73, 13.93], [7.26, 7.53, 8.68], [0.85, 7.26, 12.07], [0.76, 2.96, 3.13], [12.05, 7.44, 6.0], [1.42, 7.73, 9.72], [9.13, 8.34, 10.11], [4.21, 3.29, 11.48], [1.17, 0.29, 6.1], [13.18, 1.62, 12.42], [2.13, 12.16, 5.36], [2.41, 11.32, 10.51], [0.72, 3.24, 13.37]], "Ge": [[12.67, 10.75, 1.41], [8.68, 10.9, 10.25], [11.19, 2.97, 11.89], [9.17, 10.38, 2.45], [0.87, 8.61, 3.56], [8.11, 11.19, 4.83], [9.84, 13.25, 10.18], [7.6, 3.72, 13.46], [3.45, 7.13, 4.55], [2.76, 13.88, 1.58], [5.97, 12.4, 0.79], [13.32, 9.43, 5.29], [8.86, 2.73, 6.38], [8.95, 0.53, 13.46], [3.16, 6.61, 12.59], [4.9, 13.93, 6.67], [0.09, 0.67, 3.89], [13.96, 5.01, 11.83], [6.63, 1.14, 3.29], [7.25, 4.25, 7.56], [5.19, 5.03, 1.52], [5.17, 4.58, 6.1], [3.65, 2.12, 9.34], [6.67, 3.0, 11.32], [0.02, 1.86, 10.13], [6.84, 9.13, 13.12], [7.3, 9.65, 7.49]], "Se": [[4.66, 13.09, 2.86], [6.27, 9.72, 5.37], [4.45, 5.58, 10.84], [7.9, 11.14, 12.55], [5.47, 6.21, 3.57], [2.7, 2.26, 1.96], [8.26, 7.47, 12.15], [5.63, 1.01, 8.67], [1.96, 0.48, 9.73], [6.51, 11.19, 9.12], [11.73, 0.63, 4.07], [3.72, 11.95, 7.17], [3.13, 9.38, 3.86], [7.93, 4.34, 9.87], [8.51, 6.27, 7.05], [0.58, 4.14, 9.7], [3.02, 5.72, 0.74], [8.85, 0.34, 6.76], [11.6, 5.31, 11.94], [10.5, 2.23, 9.65], [12.16, 12.78, 9.45], [11.09, 9.5, 0.08], [10.64, 13.19, 12.57], [13.34, 3.68, 1.26]], "Te": [[0.18, 5.92, 6.16], [0.59, 10.63, 7.19], [6.36, 9.78, 1.65], [11.3, 3.71, 6.52], [8.3, 13.53, 1.81], [6.95, 0.45, 11.76], [7.44, 5.95, 0.74], [9.67, 10.56, 6.88], [11.77, 11.08, 3.9], [2.91, 3.39, 7.16], [4.27, 6.94, 7.0], [11.95, 7.57, 8.67], [11.61, 6.77, 2.96], [8.77, 3.12, 3.76], [9.12, 7.84, 3.35], [5.64, 2.5, 0.72]]}}, "density": {"method": "The volume that VASP's r²SCAN+rVV10 gave after the learned potential's quench.", "known_error": "It was about 4% under the measured density in 32 chalcogenide glasses and films.", "g_per_cm3": 4.91}, "thermal_conductivity": {"method": "Calculated by the harmonic theory of Allen and Feldman, in r²SCAN+rVV10 without spin, by our plane-wave PAW DFT code. That relaxed the cell's atoms again at its volume, to 0.003 eV/Å, and found its force constants by perturbation theory, at 300 eV and Γ. They were interpolated to 4×4×4 wavevectors. The long-ranged forces of the Born charges are left out in this cell, and the levels there are smeared by 0.05 eV. A mode's diffusivity sums its couplings to the others by the heat flux, and we gave that sum's delta function a Gaussian's standard deviation of 0.42 meV, which is four spacings of the lower half of the modes. The modes have Bose–Einstein statistics, and the structure is frozen at every temperature. Anharmonicity, the long free paths of sound waves, any electrons' heat and a film's interfaces are left out.", "known_error": "It usually reads low, and it failed its check on changes. For about 35 chalcogenide glasses and films at room temperature, it gave a median of about 0.75 of the measured value, and 0.6 to 1.15 for eight in ten. Most bulk selenides read about 0.7, as did Ge₂Sb₂Te₅, the best-measured film, while one laboratory's films and two Te-rich glasses mostly read high. It followed the changes among bulk Ge–Ga–Se glasses, but among like tellurides it did worse than assuming none. Other temperatures are unchecked, and many such glasses soften or crystallise below 600 K.", "at_300_k_w_per_m_k": 0.159, "along_x_y_and_z_at_300_k_w_per_m_k": [0.157, 0.167, 0.153], "by_temperature_w_per_m_k": {"100 K": 0.145, "150 K": 0.153, "200 K": 0.156, "250 K": 0.158, "300 K": 0.159, "400 K": 0.16, "500 K": 0.16, "600 K": 0.161}, "notes_on_the_results": {"cautions": ["Its response to a field was very uneven, or off by over 10% by the program's estimate, so it was run again without the field."]}}, "run_times": ["r²SCAN+rVV10 relaxation, perturbation theory with a field and Allen–Feldman sums in our DFT code (97 atoms): 995 s on 16 vCPUs (AMD EPYC).", "r²SCAN+rVV10 relaxation, perturbation theory and Allen–Feldman sums in our DFT code (97 atoms): 904 s on 16 vCPUs (AMD EPYC)."]}